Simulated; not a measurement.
{"formula": "KOs2O8", "space_group": "P-1", "property": "electric field gradients and quadrupole couplings", "method": {"name": "r²SCAN+rVV10", "program": "dft", "known_error": "These runs use the DFT code's usual PAW data, as the ground state did."}, "notes": ["The gradients are for atoms at rest. Vzz is the tensor's principal value of largest size. A coupling is the size of eQVzz/h, for the isotope's tabulated quadrupole moment Q (Stone, IAEA, INDC(NDS)-0833, 2021). A site's number counts its element's sites in the structure's order.", "Spin–orbit coupling is left out, which can move the gradients at and beside Os. In our tests it moved some heavy elements' by next to nothing, and Bi's in Bi₂Se₃ by over half.", "We haven't compared a gradient at Os with measurement, so the known error doesn't cover it.", "The gradients are those of the magnetic state, whose order, uneven filling of the orbitals or slight distortion can give a site a gradient or an asymmetry that the structure's symmetry forbids. Where it makes a site's atoms differ, the largest is given. An NQR line leaves out the hyperfine field of that order, which would split it.", "The remaining notes are on the crystal's structure and ground state.", "Without a U, r²SCAN+rVV10 can turn an insulating oxide or halide with moments into a metal.", "r²SCAN+rVV10 can give a metal moments that are too large, or that the real one lacks, and can choose the wrong order."], "caution": "Some of these results are doubtful; see the notes after them.", "structure": {"cell": {"a": 4.884, "b": 5.61, "c": 7.073, "alpha": 111.22, "beta": 106.8, "gamma": 91.1}, "sites": [["K", "1a", 0, 0, 0], ["Os", "2i", 0.4203, 0.3326, 0.6894], ["O", "2i", 0.2135, 0.6762, 0.243], ["O", "2i", 0.2709, 0.2921, 0.4257], ["O", "2i", 0.2733, 0.0718, 0.7169], ["O", "2i", 0.3615, 0.6278, 0.8512]], "relaxed_in": "r²SCAN+rVV10", "starting_structure": "a guess, made by putting other elements into another crystal's structure, and relaxing or resizing it with learned potentials"}, "values": {"sites": {"K": {"Vzz_1e21_V_per_m2": -1.99, "asymmetry": 0.55, "isotope": "39K", "quadrupole_coupling_size_MHz": 2.9, "highest_NQR_line_MHz": 1.52}, "Os": {"Vzz_1e21_V_per_m2": -8.7, "asymmetry": 0.36, "Vzz_axis": "at 67° to its shortest bond (to O)", "isotope": "189Os", "quadrupole_coupling_size_MHz": 181, "highest_NQR_line_MHz": 92.4}, "O1": {"Vzz_1e21_V_per_m2": 5.75, "asymmetry": 0.43, "isotope": "17O", "quadrupole_coupling_size_MHz": 3.56, "highest_NQR_line_MHz": 1.03}, "O2": {"Vzz_1e21_V_per_m2": 5.76, "asymmetry": 0.47, "isotope": "17O", "quadrupole_coupling_size_MHz": 3.57, "highest_NQR_line_MHz": 1.03}, "O3": {"Vzz_1e21_V_per_m2": 5.28, "asymmetry": 0.5, "isotope": "17O", "quadrupole_coupling_size_MHz": 3.27, "highest_NQR_line_MHz": 0.939}, "O4": {"Vzz_1e21_V_per_m2": 5.39, "asymmetry": 0.42, "isotope": "17O", "quadrupole_coupling_size_MHz": 3.33, "highest_NQR_line_MHz": 0.968}}}, "ground_state": {"method": "r²SCAN+rVV10", "program": "dft", "energy_above_hull_meV_per_atom": 13, "magnetic_order": "ferromagnetic", "kind_of_order_is_decided_in_this_method": false}, "notes_on_the_results": {"notes": ["By Löwdin's projections in the DFT code, Os's d orbitals hold 5.47 electrons, and dxy + dx²−y² − (dxz + dyz)/2 − dz² is −0.10, with z along the axis of Vzz. These counts move charge from anions to cations, so they compare only between sites with like neighbours, and to about 0.03 electron. A positive imbalance makes Vzz more positive, but uneven p orbitals, which aren't counted, often outweigh it.", "At K, O1, O2, O3 and O4, a coarser mesh of k-points may change the gradient by up to a quarter, or by 0.04 × 10²¹ V/m² where it is small.", "The remaining notes are on the crystal's structure and ground state.", "The crystal's relaxation began in space group P1 with 11 atoms in the primitive cell, and ended within 0.03 Å of the higher symmetry of space group P-1.", "The crystal's strongest bonds, judged by their lengths, formed layers before its relaxation, and now form a three-dimensional network.", "The magnetic order is undecided, since the lowest states are too close to rank with confidence.", "The ground state's Fermi level lies about 0.4 eV above a gap of about 3.0 eV, with 1 electron between them for every 11 atoms."]}, "run_times": {"this_property": ["r²SCAN+rVV10 single point with electric field gradients (11 atoms, 1,188 k-points, spin-polarised): 4.6 min on 16 vCPUs (Intel Xeon).", "r²SCAN+rVV10 single point with electric field gradients on a coarser k-mesh as a check (11 atoms, 560 k-points, spin-polarised): 62 s on 16 vCPUs (Intel Xeon).", "r²SCAN+rVV10 single point (11 atoms, 588 k-points, spin-polarised): 2.7 min on 16 vCPUs (Intel Xeon).", "Together these used 2.2 vCPU-hours."]}}